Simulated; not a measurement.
{"formula": "LaPt2Ga2", "space_group": "I4/mmm", "property": "electric field gradients and quadrupole couplings", "method": {"name": "r²SCAN", "program": "dft", "known_error": "These runs use's own PAW data, which differ from the ground state's."}, "notes": ["The gradients are for atoms at rest. Vzz is the tensor's principal value of largest size. A coupling is the size of eQVzz/h, for the isotope's tabulated quadrupole moment Q (Stone, IAEA, INDC(NDS)-0833, 2021).", "Spin–orbit coupling is left out, which can move the gradients at and beside Pt. In our tests it moved some heavy elements' by next to nothing, and Bi's in Bi₂Se₃ by over half.", "We haven't compared a gradient at Pt with measurement, so the known error doesn't cover it."], "caution": "Some of these results are doubtful; see the notes after them.", "values": {"sites": {"La": {"Vzz_1e21_V_per_m2": 11.2, "asymmetry": 0.0, "isotope": "139La", "quadrupole_coupling_size_MHz": 55.6, "highest_NQR_line_MHz": 11.9}, "Pt": {"Vzz_1e21_V_per_m2": -9.21, "asymmetry": 0.0, "Vzz_axis": "along c (towards a neighbouring Pt)"}, "Ga": {"Vzz_1e21_V_per_m2": -2.03, "asymmetry": 0.0, "isotope": "69Ga", "quadrupole_coupling_size_MHz": 8.39, "highest_NQR_line_MHz": 4.19}}}, "structure": {"cell": {"a": 4.287, "c": 10.796}, "sites": [["La", "2a", 0, 0, 0], ["Pt", "4e", 0, 0, 0.3752], ["Ga", "4d", 0, 0.5, 0.25]], "relaxed_in": "r²SCAN", "starting_structure": "a calculated one from the Alexandria database"}, "ground_state": {"method": "r²SCAN", "program": "dft", "energy_above_hull_meV_per_atom": 29, "magnetic_order": "none"}, "notes_on_the_results": {"notes": ["By Löwdin's projections in the DFT code, Pt's d orbitals hold 9.00 electrons, and dxy + dx²−y² − (dxz + dyz)/2 − dz² is −0.03, with z along the axis of Vzz. These counts move charge from anions to cations, so they compare only between sites with like neighbours, and to about 0.03 electron. A positive imbalance makes Vzz more positive, but uneven p orbitals, which aren't counted, often outweigh it.", "The gradient at Pt is what is left of large parts that cancel.", "At La and Ga, a coarser mesh of k-points may change the gradient by up to a quarter, or by 0.04 × 10²¹ V/m² where it is small.", "The remaining notes are on the crystal's structure and ground state.", "The crystal lies 29 meV per atom above another structure of this formula, one built by analogy with a form of LaPd₂Ga₂, in space group P4/nmm."]}, "run_times": {"this_property": ["r²SCAN single point with electric field gradients (5 atoms, 4,000 k-points): 26 s on 4 vCPUs (Intel Xeon).", "r²SCAN single point with electric field gradients on a coarser k-mesh as a check (5 atoms, 1,944 k-points): 34 s on 4 vCPUs (Intel Xeon).", "r²SCAN single point (5 atoms, 864 k-points): 15 s on 4 vCPUs (Intel Xeon).", "Together these used 5.0 vCPU-minutes."]}}